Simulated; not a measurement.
{"formula": "Cs2PtCl6", "space_group": "Fm-3m", "property": "surface energy and band edges", "of": {"face": "(1 1 0)", "termination": "2 Cl, with Cs2PtCl2 at 1.65 Å beneath it as cut"}, "method": {"name": "r²SCAN+rVV10 on a slab, with HSE06 for the band edges that are marked so", "program": "dft", "known_error": "In our tests on ten faces, ionisation energies were on average 0.4 eV off in HSE06 and 0.8 in r²SCAN, and up to 1.1 and 1.7 too low (MgO), and seven faces' affinities 0.3 and 0.4 eV off on average, and up to 0.9 and 1.2; the surface energy is untested."}, "notes": ["The band edges are the crystal's own, and leave out the face's states in the gap.", "The cut breaks 16.5 Cs–Cl (3.59 Å) bonds per nm², for the two new faces together.", "The slab is bare and stoichiometric. A learned potential (PET-OMat) chose its cut and starting positions, from which r²SCAN+rVV10 relaxed it, with its middle held. A reconstruction may have been missed.", "The remaining notes are on the crystal's structure and ground state.", "In our tests on compounds of Rh, Ir, Pd, Pt or Au with oxygen or a halogen, the gap in r²SCAN+rVV10 was typically 30 to 50% narrower than HSE06's, which may itself be too wide.", "With spin–orbit coupling a gap in r²SCAN+rVV10 is usually too narrow, so it needn't be nearer the real one than the gap without."], "values": {"surface_energy_J_per_m2": 0.23, "ionisation_energy_eV": 7.32, "electron_affinity_eV": 5.15, "ionisation_energy_hse06_eV": 8.06, "electron_affinity_hse06_eV": 4.75, "gap_at_face_eV": 1.94, "filled_surface_states_above_valence_top_eV": 0.23, "tensile_surface_stress_averaged_over_directions_N_per_m": 0.0, "outer_atoms_move_out_from_slab_middle_A": {"Cl": -0.04}}, "structure": {"cell": {"a": 10.134}, "sites": [["Cs", "8c", 0.25, 0.25, 0.25], ["Pt", "4a", 0, 0, 0], ["Cl", "24e", 0.2307, 0, 0]], "relaxed_in": "r²SCAN+rVV10", "starting_structure": "a measured one from the Crystallography Open Database", "slab": {"atoms": 45, "thickness_A": 17.9, "surface_cell": {"a": 7.17, "b": 10.13, "gamma": 90.0}}}, "ground_state": {"method": "r²SCAN+rVV10", "program": "dft", "energy_above_hull_meV_per_atom": 0, "magnetic_order": "none"}, "notes_on_the_results": {"notes": ["The values leave out spin–orbit coupling, which takes the crystal's gap from 2.17 to 2.02 eV, and can move both band edges."]}, "run_times": {"this_property": ["The learned potential PET-OMat, first guess at the structure, which DFT may not use (9 atoms): 13 s on 4 vCPUs (AMD EPYC).", "The learned potential PET-OMat, screening and relaxations of candidate slabs, 3 runs (at most 128 atoms): from 70 s (1 face) to 5.0 min (8 faces) on 16 vCPUs (AMD EPYC), summing to 7.8 min.", "r²SCAN+rVV10 relaxation in a fixed cell, 6 runs (cell with vacuum): from 13 s (27 atoms, 9 k-points, 5 steps) to 41 s (72 atoms, 3 k-points, 4 steps) on 16 vCPUs (AMD EPYC), summing to 2.3 min.", "r²SCAN+rVV10 single point, 7 runs: from 9 s (9 atoms, 45 k-points) to 35 s (27 atoms, 6 k-points, cell with vacuum) on 4 vCPUs (AMD EPYC), summing to 2.5 min.", "r²SCAN+rVV10 single point, 5 runs (cell with vacuum): from 12 s (36 atoms, 9 k-points) to 43 s (72 atoms, 9 k-points) on 16 vCPUs (AMD EPYC), summing to 1.9 min.", "r²SCAN+rVV10 single point with band energies, 3 runs (cell with vacuum): from 16 s (36 atoms, 9 k-points, bands at 7 k-points) to 1.7 min (72 atoms, 9 k-points, bands at 15 k-points) on 16 vCPUs (AMD EPYC), summing to 2.5 min.", "r²SCAN+rVV10 single point with band energies, 2 runs (9 atoms, bands at 1 k-point): 6 s (3×3×3 k-mesh) and 7 s (4×4×4 k-mesh) on 4 vCPUs (AMD EPYC).", "HSE06 single point (9 atoms, 4×4×4 k-mesh): 10 s on 16 vCPUs (AMD EPYC).", "HSE06 single point, 3 runs (cell with vacuum): from 27 s (27 atoms, 4 k-points) to 70 s (45 atoms, 2 k-points) on 16 vCPUs (AMD EPYC), summing to 2.3 min.", "Together these used 4.7 vCPU-hours.", "These runs were for 3 cuts of its faces together."]}}